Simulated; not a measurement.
{"formula": "Ba2Pd4AgGe3", "space_group": "P-4m2", "property": "electric field gradients and quadrupole couplings", "method": {"name": "r²SCAN", "program": "our DFT code", "known_error": "In our tests on 74 crystals, 83 quadrupole couplings of various elements lay typically 10% from the measured ones, and within 25% four times in five, though small ones can be far off."}, "notes": ["The gradients are for atoms at rest. Vzz is the tensor's principal value of largest size. A coupling is the size of eQVzz/h, for the isotope's tabulated quadrupole moment Q (Stone, IAEA, INDC(NDS)-0833, 2021). A site's number counts its element's sites in the structure's order."], "caution": "Some of these results are doubtful; see the notes after them.", "values": {"sites": {"Ba": {"Vzz_1e21_V_per_m2": -2.45, "asymmetry": 0.76, "Vzz_axis": "at right angles to c", "isotope": "137Ba", "quadrupole_coupling_size_MHz": 14.0, "highest_NQR_line_MHz": 7.62}, "Pd1": {"Vzz_1e21_V_per_m2": 6.54, "asymmetry": 0.0, "isotope": "105Pd", "quadrupole_coupling_size_MHz": 104, "highest_NQR_line_MHz": 31.3}, "Pd2": {"Vzz_1e21_V_per_m2": 6.94, "asymmetry": 0.0, "isotope": "105Pd", "quadrupole_coupling_size_MHz": 111, "highest_NQR_line_MHz": 33.2}, "Pd3": {"Vzz_1e21_V_per_m2": 4.6, "asymmetry": 0.93, "isotope": "105Pd", "quadrupole_coupling_size_MHz": 73.4, "highest_NQR_line_MHz": 19.6}, "Ag": {"Vzz_1e21_V_per_m2": 5.89, "asymmetry": 0.0}, "Ge1": {"Vzz_1e21_V_per_m2": -8.2, "asymmetry": 0.0, "isotope": "73Ge", "quadrupole_coupling_size_MHz": 38.9, "highest_NQR_line_MHz": 6.48}, "Ge2": {"Vzz_1e21_V_per_m2": -2.16, "asymmetry": 0.46, "isotope": "73Ge", "quadrupole_coupling_size_MHz": 10.2, "highest_NQR_line_MHz": 1.67}}}, "structure": {"cell": {"a": 4.533, "c": 10.41}, "sites": [["Ba", "2g", 0, 0.5, 0.2527], ["Pd", "1a", 0, 0, 0], ["Pd", "1b", 0.5, 0.5, 0], ["Pd", "2g", 0, 0.5, 0.6404], ["Ag", "1c", 0.5, 0.5, 0.5], ["Ge", "1d", 0, 0, 0.5], ["Ge", "2g", 0, 0.5, 0.8873]], "relaxed_in": "r²SCAN", "starting_structure": "a calculated one from the Alexandria database"}, "ground_state": {"method": "r²SCAN", "program": "our DFT code", "energy_above_hull_meV_per_atom": 63, "magnetic_order": "none"}, "notes_on_the_results": {"notes": ["The gradient at Pd1, Pd2 and Pd3 is what is left of large parts that cancel. In our repeats of gradients over 0.3 × 10²¹ V/m² that passed our other checks, our DFT code's and VASP's sizes differed by over a quarter at 3 of 36 sites of Pd and 12 of 55 of Pt.", "At Pd1, Pd2, Pd3, Ag, Ge1 and Ge2, a coarser mesh of k-points may change the gradient by up to a quarter, or by 0.04 × 10²¹ V/m² where it is small.", "Where the asymmetry is near 1, Vzz's sign and axis say little."]}, "run_times": {"this_property": ["Our DFT code, r²SCAN single point with electric field gradients (10 atoms, 1,960 k-points): 30 s on 16 vCPUs (AMD EPYC).", "Our DFT code, r²SCAN single point with electric field gradients (10 atoms, 864 k-points): 70 s on 4 vCPUs (AMD EPYC).", "Together these used 13 vCPU-minutes."]}}